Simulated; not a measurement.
{"formula": "Ba2In(OH)7", "space_group": "C2/c", "property": "relaxed structure and formation energy", "method": {"name": "r²SCAN", "program": "dft", "known_error": "On oxides and halides in our tests, it missed measured formation enthalpies by 0.07 eV per atom and volumes by 1% on average. Its competing phases and elements may have used any of our builds. Put on one zero, their energies agreed within 0.13 meV per atom in nine of ten, but about one magnetic run in fifty ended in another state."}, "notes": ["A learned potential took the relaxation's first steps, and DFT finished it. No distortion of lower symmetry was looked for, except any that an order of spins or orbitals brings, so the crystal may be unstable against one.", "The hull is built from a list of measured and predicted phases of these elements, in the same method. Most of those were relaxed by a learned potential and then loosely by DFT, which in a few left the potential's cell as it was.", "The formation energy leaves out zero-point energy, which matters with so much hydrogen.", "A label such as O1 counts that element's sites, in the structure's order.", "The formation energy is relative to bcc Ba, tetragonal In, O₂ molecules and H₂ molecules.", "Our list of phases has no other structure of this formula, so none was compared.", "The gap in r²SCAN is typically 20 to 30% too narrow, by our tests."], "structure": {"cell": {"a": 11.824, "b": 6.407, "c": 10.553, "beta": 98.83}, "sites": [["Ba", "8f", 0.1216, 0.1927, 0.6341], ["In", "4c", 0.25, 0.25, 0], ["O", "4e", 0, 0.5, 0.25], ["O", "8f", 0.1021, 0.0634, 0.9013], ["O", "8f", 0.1697, 0.4572, 0.4578], ["O", "8f", 0.189, 0.2147, 0.1851], ["H", "4e", 0, 0.3498, 0.25], ["H", "8f", 0.1079, 0.4802, 0.3855], ["H", "8f", 0.1336, 0.0569, 0.3634], ["H", "8f", 0.1354, 0.3257, 0.1943]], "relaxed_in": "r²SCAN", "before_relaxation": {"source": "a guess, made by putting other elements into another crystal's structure, and relaxing or resizing it with learned potentials", "space_group": "C2/c", "cell": {"a": 11.853, "b": 6.495, "c": 10.552, "beta": 98.48}, "sites": [["Ba", "8f", 0.1211, 0.1901, 0.6344], ["In", "4c", 0.25, 0.25, 0], ["O", "4e", 0, 0.514, 0.25], ["O", "8f", 0.1027, 0.0635, 0.9035], ["O", "8f", 0.1697, 0.4598, 0.46], ["O", "8f", 0.1897, 0.2144, 0.1864], ["H", "4e", 0, 0.3659, 0.25], ["H", "8f", 0.108, 0.4861, 0.3892], ["H", "8f", 0.1353, 0.0532, 0.3648], ["H", "8f", 0.1379, 0.3268, 0.1945]]}}, "values": {"formation_energy_eV_per_atom": -1.716, "energy_above_hull_meV_per_atom": 0, "cohesive_energy_eV_per_atom": 4.23, "band_gap_eV": 4.37, "gap_is_direct": false, "least_direct_gap_eV": 4.38, "density_g_per_cm3": 4.28, "volume_Å3_per_atom": 11.62, "magnetic_order": "none", "dimensions_of_bonding": 3, "is_polar": false, "nearest_neighbours_Å": {"O–H": 0.96, "In–O": 2.12, "Ba–O": 2.64}, "neighbours": {"Ba": "8 O at 2.64 to 2.98 Å", "In": "6 O (2 at 2.12, 2 at 2.20 and 2 at 2.24 Å) [InO₆ octahedron, angles 85 to 95°]", "O1": "1 H at 0.96 Å and 2 Ba at 2.82 Å (Ba–O–Ba 92°)", "O2": "1 H at 0.97 Å, 1 In at 2.24 Å and 3 Ba (1 at 2.74, 1 at 2.93 and 1 at 2.98 Å)", "O3 and O4": "1 H at 0.97 to 0.98 Å, 1 In at 2.12 to 2.20 Å and 2 Ba at 2.64 to 2.95 Å", "H1": "1 O at 0.96 Å", "H2": "1 O at 0.98 Å, facing 1 O at 1.77 Å (O–H···O 175°)", "H3": "1 O at 0.97 Å, facing 1 O at 2.32 Å (O–H···O 149°)", "H4": "1 O at 0.97 Å, facing 1 O at 2.11 Å (O–H···O 163°)"}, "shortest_distances_of_other_pairs_Å": {"Ba–In": 3.61}, "lowest_mixture_of_other_formulas": [{"formula": "Ba3In2(OH)12", "space_group": "Ia-3d", "share_of_atoms": 0.853, "formation_energy_eV_per_atom": -1.67, "structure_is_from": "the Materials Project"}, {"formula": "Ba(OH)2", "space_group": "P2_1/c", "share_of_atoms": 0.147, "formation_energy_eV_per_atom": -1.939, "structure_is_from": "the Materials Project"}], "energy_above_that_mixture_meV_per_atom": -7}, "notes_on_the_results": {"notes": ["Through its 8 O, Ba shares faces with 1 Ba and 1 In, edges with 2 Ba and 1 In, and corners with 4 Ba and 2 In. Through its 6 O, In shares faces with 2 Ba, edges with 2 Ba, and corners with 4 Ba.", "The relaxed crystal is itself among the listed phases, one built by analogy with a form of TlBa₂O₇H₇.", "No moments survive from a start with parallel spins.", "The band gap is indirect, from the zone-boundary point k = (1, 0, 0) to Γ. The least direct gap lies at Γ. Here k is in the reciprocal axes of the conventional cell."]}, "run_times": {"relaxation_and_ground_state": ["The learned potential PET-MAD, first guess at the structure, which DFT may not use (34 atoms): 11 s on 4 vCPUs (Intel Xeon).", "r²SCAN single point, 2 runs (34 atoms): 9 s (24 k-points, spin-polarised) and 13 s (108 k-points) on 16 vCPUs.", "r²SCAN relaxation (34 atoms, 24 k-points, 6 steps): 11 s on 16 vCPUs (AMD EPYC).", "r²SCAN single point with band energies, 2 runs (34 atoms, 24 k-points): 5 s (bands at 10 k-points) and 8 s (bands at 62 k-points) on 16 vCPUs (AMD EPYC).", "Together these used 13 vCPU-minutes."]}}